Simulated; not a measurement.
{"formula": "LaPt2ZnGa2", "space_group": "P-3m1", "property": "relaxed structure and formation energy", "method": {"name": "r²SCAN", "program": "our DFT code", "known_error": "On alloys and other crystals with few anions or none in our tests, it missed measured formation enthalpies by 0.05 eV per atom and volumes by 1.5% on average. Its competing phases and elements may have used any of our builds. Put on one zero, their energies agreed within 0.13 meV per atom in nine of ten, but about one magnetic run in fifty ended in another state."}, "notes": ["A learned potential took the relaxation's first steps, and DFT finished it. No distortion of lower symmetry was looked for, except any that an order of spins or orbitals brings, so the crystal may be unstable against one.", "The values with spin–orbit coupling rest on a further run, with no atom moved. All the others leave it out. In our tests on six compounds, our DFT code and VASP differed by 0.01 eV per atom on average in the coupling's effect on the formation energy.", "The hull is built from a list of measured and predicted phases of these elements, in the same method. Most of those were relaxed by a learned potential and then loosely by DFT, which in a few left the potential's cell as it was.", "In our tests the cohesive energies of 22 transition metals missed by 0.4 eV per atom on average, and a compound carries its elements' errors in proportion.", "The states at the Fermi level are averaged over about 0.1 eV.", "The formation energy is relative to double hcp La, fcc Pt, hcp Zn and α-Ga.", "Our list of phases has no other structure of this formula, so none was compared."], "values": {"formation_energy_eV_per_atom": -0.87, "energy_above_hull_meV_per_atom": 63, "cohesive_energy_eV_per_atom": 4.61, "band_gap_eV": 0.0, "states_at_fermi_level_per_eV_per_atom": 0.5, "unenhanced_sommerfeld_coefficient_mJ_per_K2_per_mol_of_atoms": 1.17, "density_g_per_cm3": 10.69, "volume_Å3_per_atom": 18.99, "magnetic_order": "none", "formation_energy_with_spin_orbit_eV_per_atom": -0.853, "band_gap_with_spin_orbit_eV": 0.0, "states_at_fermi_level_with_spin_orbit_per_eV_per_atom": 0.5, "dimensions_of_bonding": 3, "is_polar": false, "nearest_neighbours_Å": {"Pt–Ga": 2.51, "Zn–Ga": 2.83, "La–Pt": 3.28}, "neighbours": {"La": "6 Pt at 3.28 Å, 6 Ga at 3.32 Å and 2 Zn at 3.49 Å", "Pt": "4 Ga (3 at 2.51 and 1 at 2.67 Å), 3 Zn at 2.86 Å and 3 La at 3.28 Å", "Zn": "6 Ga at 2.83 Å, 6 Pt at 2.86 Å and 2 La at 3.49 Å", "Ga": "4 Pt (3 at 2.51 and 1 at 2.67 Å), 3 Zn at 2.83 Å and 3 La at 3.32 Å"}, "shortest_distances_of_other_pairs_Å": {"Ga–Ga": 3.62, "Pt–Pt": 3.71}, "lowest_mixture_of_other_formulas": [{"formula": "LaPt2Ga2", "space_group": "P4/nmm", "share_of_atoms": 0.417, "formation_energy_eV_per_atom": -1.074, "structure_is_by_analogy": true}, {"formula": "La2Pt3Ga5", "space_group": "Ibam", "share_of_atoms": 0.333, "formation_energy_eV_per_atom": -1.019, "structure_is_from": "Alexandria"}, {"formula": "PtZn3", "space_group": "I4/mmm", "share_of_atoms": 0.133, "formation_energy_eV_per_atom": -0.441, "structure_is_from": "the Materials Project"}, {"formula": "LaPt2Zn4", "space_group": "P4_2/mnm", "share_of_atoms": 0.117, "formation_energy_eV_per_atom": -0.74, "structure_is_from": "Alexandria"}], "energy_above_that_mixture_meV_per_atom": 63}, "structure": {"cell": {"a": 4.345, "c": 6.971}, "sites": [["La", "1a", 0, 0, 0], ["Pt", "2d", "1/3", "2/3", 0.3037], ["Zn", "1b", 0, 0, 0.5], ["Ga", "2d", "1/3", "2/3", 0.6873]], "relaxed_in": "r²SCAN", "before_relaxation": {"source": "a calculated one from the Alexandria database", "space_group": "P-3m1", "cell": {"a": 4.405, "c": 6.88}, "sites": [["La", "1a", 0, 0, 0], ["Pt", "2d", "1/3", "2/3", 0.3016], ["Zn", "1b", 0, 0, 0.5], ["Ga", "2d", "1/3", "2/3", 0.6938]]}}, "notes_on_the_results": {"notes": ["No lower state came from starting with parallel spins."]}, "run_times": {"relaxation_and_ground_state": ["The learned potential PET-MAD, first guess at the structure, which DFT may not use (6 atoms): 12 s on 4 vCPUs (AMD EPYC).", "Our DFT code, r²SCAN single point, 5 runs (6 atoms): from 7 s (320 k-points, light settings) to 12 s (972 k-points) on 4 vCPUs (AMD EPYC), summing to 53 s.", "Our DFT code, r²SCAN relaxation (6 atoms, 450 k-points, 5 steps): 20 s on 4 vCPUs (AMD EPYC).", "Our DFT code, r²SCAN relaxation (6 atoms, 972 k-points, 4 steps): 5 s on 16 vCPUs (AMD EPYC).", "Our DFT code, r²SCAN single point with band energies (6 atoms, 450 k-points, bands at 254 k-points): 20 s on 4 vCPUs (AMD EPYC).", "Our DFT code, r²SCAN single point with density of states (6 atoms, 240 k-points, 1,920-point k-mesh for the density of states): 15 s on 4 vCPUs (AMD EPYC).", "Our DFT code, r²SCAN+SOC single point with density of states (6 atoms, 240 k-points, 1,920-point k-mesh for the density of states): 16 s on 16 vCPUs (AMD EPYC).", "Together these used 14 vCPU-minutes."]}}